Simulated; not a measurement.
{"material": "VB2", "structure_type": "space group P6/mmm", "space_group": "P6/mmm (191)", "method": "Plane-wave PAW DFT, on a perfect, fully ordered crystal. r²SCAN, PBEsol and RPBE each relaxed it at 0 K within its space group, and searched its primitive cell for a lower electronic or magnetic state. Each keeps its own lattice. The main method is r²SCAN, whose lattice and moments any further method takes, with no such search. Spin–orbit coupling is left out unless it's named. Each film or square line is a flawless single crystal at 295 K, with the bulk's bands, and with walls that are assumed to scatter every electron diffusely. Grain boundaries, liners, surface states and confinement are left out, so the narrowest widths only show that model's limit. It's solved in the relaxation-time approximation, in which each state takes the transport time of the nearest patch of the Fermi surface in the bulk's full Boltzmann solution for scattering by phonons. A mean is over 192 evenly spread orientations, as for long grains in series.", "lab_check": "This model passed its lab check on elemental metals' films. With diffuse faces the main method differed from 16 measured rises in resistivity of thin single-crystal films, of 6 elemental metals and nearly all from one laboratory, by 39% on average (12 too low), where our limit for passing is 50%, and gave about half of the one magnet's. It differed from 12 less certain values by a factor of 1.5 on average. An earlier study of this model missed a stricter limit on more films. Lines are unchecked. No compound has a firm check.", "conventional_cell_by_method": {"r²SCAN": {"a_A": 2.9854, "c_A": 3.0125}, "PBEsol": {"a_A": 2.981, "c_A": 2.9865}, "RPBE": {"a_A": 3.0118, "c_A": 3.0479}}, "primitive_cell_in_r²SCAN": {"vectors_A": [[2.9854, 0.0, 0.0], [-1.4927, 2.5855, 0.0], [0.0, 0.0, 3.0125]], "fractional_sites": [["V", 0.0, 0.0, 0.0], ["B", 0.3333, 0.6667, 0.5], ["B", 0.6667, 0.3333, 0.5]]}, "largest_difference_from_a_fuller_solution_on_the_Cartesian_axes_at_5_to_20_nm_percent": {"r²SCAN": 1.4, "PBEsol": 1.3, "RPBE": 1.1}, "widths_nm": [2, 3, 4, 5, 7, 10, 15, 20, 30, 50], "mean_resistivity_uohm_cm": {"r²SCAN": {"bulk": 8.06, "film": [24.0, 19.2, 16.6, 15.0, 13.1, 11.6, 10.4, 9.74, 9.14, 8.68], "line": [43.8, 32.1, 26.1, 22.4, 18.3, 15.1, 12.6, 11.4, 10.2, 9.3]}, "PBEsol": {"bulk": 7.32, "film": [22.5, 18.0, 15.5, 14.0, 12.2, 10.7, 9.54, 8.95, 8.37, 7.92], "line": [41.8, 30.4, 24.7, 21.2, 17.2, 14.1, 11.7, 10.6, 9.4, 8.52]}, "RPBE": {"bulk": 8.71, "film": [24.8, 19.9, 17.3, 15.7, 13.7, 12.2, 11.0, 10.4, 9.78, 9.32], "line": [44.5, 32.7, 26.7, 23.1, 18.9, 15.7, 13.2, 12.0, 10.8, 9.94]}}, "least_and_most_of_the_orientations_tried_in_r²SCAN_uohm_cm": {"film": {"5 nm": [11.9, 19.1], "10 nm": [9.21, 14.0], "20 nm": [7.73, 11.3]}, "line": {"5 nm": [18.1, 26.4], "10 nm": [12.1, 17.4], "20 nm": [9.11, 12.9]}}, "by_top_face_in_r²SCAN_uohm_cm": {"(0001), with the current along [11-20]": {"film": {"5 nm": 19.1, "10 nm": 14.0, "20 nm": 11.3}, "line": {"5 nm": 26.4, "10 nm": 17.4, "20 nm": 12.9}}, "(0001), with the current at right angles to [11-20]": {"film": {"5 nm": 19.1, "10 nm": 14.0, "20 nm": 11.3}, "line": {"5 nm": 26.1, "10 nm": 17.4, "20 nm": 12.9}}, "(10-10), with the current along [-12-10]": {"film": {"5 nm": 15.9, "10 nm": 12.4, "20 nm": 10.6}, "line": {"5 nm": 26.4, "10 nm": 17.4, "20 nm": 12.9}}, "(10-10), with the current at right angles to [-12-10]": {"film": {"5 nm": 11.9, "10 nm": 9.21, "20 nm": 7.73}, "line": {"5 nm": 18.1, "10 nm": 12.1, "20 nm": 9.11}}, "(11-20), with the current along [0001]": {"film": {"5 nm": 12.1, "10 nm": 9.26, "20 nm": 7.75}, "line": {"5 nm": 18.1, "10 nm": 12.1, "20 nm": 9.11}}, "(11-20), with the current at right angles to [0001]": {"film": {"5 nm": 16.0, "10 nm": 12.5, "20 nm": 10.6}, "line": {"5 nm": 26.2, "10 nm": 17.4, "20 nm": 12.9}}, "(10-11), with the current along [-12-10]": {"film": {"5 nm": 17.0, "10 nm": 13.0, "20 nm": 10.9}, "line": {"5 nm": 26.4, "10 nm": 17.4, "20 nm": 12.9}}, "(10-11), with the current at right angles to [-12-10]": {"film": {"5 nm": 12.9, "10 nm": 10.2, "20 nm": 8.79}, "line": {"5 nm": 19.7, "10 nm": 13.5, "20 nm": 10.3}}}, "mean_resistivity_of_a_10_nm_line": {"range_across_methods_as_percent_of_their_mean": 11.0, "over_copper's_in_the_same_functional": {"r²SCAN": 1.86, "PBEsol": 1.76, "RPBE": 1.81}}, "mean_resistivity_of_a_5_nm_line": {"range_across_methods_as_percent_of_their_mean": 8.4, "over_copper's_in_the_same_functional": {"r²SCAN": 1.55, "PBEsol": 1.48, "RPBE": 1.49}}, "run_times": ["r²SCAN relaxation of the crystal, with a search for lower electronic states, in the DFT code (3 atoms): 34 s on 32 vCPUs (Intel Xeon).", "PBEsol relaxation of the crystal, with a search for lower electronic states, in the DFT code (3 atoms): 20 s on 32 vCPUs (Intel Xeon).", "RPBE relaxation of the crystal, with a search for lower electronic states, in the DFT code (3 atoms): 22 s on 32 vCPUs (Intel Xeon).", "r²SCAN phonons and phonon-limited resistivity, in the DFT code (3 atoms): 365 s on 32 vCPUs (Intel Xeon).", "PBEsol phonons and phonon-limited resistivity, in the DFT code (3 atoms): 46 s on one H100.", "RPBE phonons and phonon-limited resistivity, in the DFT code (3 atoms): 49 s on one H100."]}